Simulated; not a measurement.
{"formula": "CoMnP2O7", "space_group": "P1", "property": "dielectric response", "method": {"name": "r²SCAN+U (U = 2.3 eV on Co and 1.7 eV on Mn) finite displacements for the vibrations and the Born charges, by forces and Berry phases, and HSE06 perturbation theory for the electronic permittivity, at 0 K, in its magnetic order", "program": "dft", "known_error": "In our tests of this method on magnetic insulators in which HSE06 gave a value, most of them with a U, the electronic permittivity was typically 5% from the measured one (12 crystals, whose mean errors reached 10%), and the static one typically 7% (15, many measured at room temperature, whose mean errors reached 21%)."}, "notes": ["Perturbation theory here doesn't take r²SCAN with spin, so the electronic permittivity is HSE06's, on the same structure.", "The indices and the reflectance, at normal incidence, hold well below the gap and above the vibrations, and the polarisability is by Clausius and Mossotti's relation. A single permittivity is a mean over directions, and the single index and the reflectance follow from the mean electronic permittivity. The principal indices are listed lowest first, and the birefringence is their spread.", "Tensors have x along a and y in the plane of a and b, and a Born tensor is that of the atom at its site's listed position, with a row for each direction of the field. An element's sites are numbered in the structure's order.", "The listed frequencies are harmonic, at Γ and transverse, with each degenerate set given once. Stability away from Γ wasn't calculated.", "The static permittivity is for a cell that keeps its shape, so it leaves out any part from a piezoelectric strain.", "The remaining notes are on the crystal's structure and ground state.", "In our tests on oxides, the gap in r²SCAN with a U missed measured ones by 0.5 eV on average, and was about as often too wide as too narrow.", "r²SCAN+U can choose the wrong magnetic order, or give one to a crystal that really has none.", "With a U, an order of the d orbitals can distort a crystal far more than it really does."], "structure": {"cell": {"a": 4.523, "b": 5.331, "c": 5.371, "alpha": 104.15, "beta": 97.62, "gamma": 97.77}, "sites": [["Co", "1a", 0, 0, 0], ["Mn", "1a", 0.0083, 0.3798, 0.6178], ["P", "1a", 0.411, 0.9018, 0.5361], ["P", "1a", 0.5932, 0.4679, 0.1055], ["O", "1a", 0.2167, 0.7808, 0.7037], ["O", "1a", 0.2377, 0.0511, 0.3769], ["O", "1a", 0.2931, 0.315, 0.9415], ["O", "1a", 0.4991, 0.6512, 0.3523], ["O", "1a", 0.7135, 0.0638, 0.6866], ["O", "1a", 0.7689, 0.6305, 0.96], ["O", "1a", 0.7861, 0.2983, 0.2243]], "relaxed_in": "r²SCAN+U (U = 2.3 eV on Co and 1.7 eV on Mn)", "starting_structure": "a calculated one from the Open Quantum Materials Database"}, "values": {"static_permittivity": 9.28, "electronic_permittivity": 2.99, "ionic_permittivity": 6.29, "refractive_index": 1.73, "principal_refractive_indices": [1.718, 1.727, 1.74], "birefringence": 0.022, "reflectance_below_the_gap": 0.071, "electronic_polarisability_Å3_per_formula_unit": 11.7, "static_permittivity_tensor": [[10.8, -1.92, -2.55], [-1.92, 8.21, 1.18], [-2.55, 1.18, 8.83]], "electronic_permittivity_tensor": [[2.95, 0.01, 0.01], [0.01, 3.01, 0.02], [0.01, 0.02, 3.0]], "born_charges_e": [{"site": "Co", "mean": 2.4, "tensor": [[2.28, 0.01, 0.01], [-0.02, 2.54, 0], [0, -0.03, 2.39]]}, {"site": "Mn", "mean": 2.48, "tensor": [[2.26, 0.07, 0.12], [0.04, 2.6, -0.01], [0.08, -0.02, 2.58]]}, {"site": "P1", "mean": 3.93, "tensor": [[4.03, -0.16, -0.08], [-0.04, 3.92, 0.13], [-0.08, 0.34, 3.83]]}, {"site": "P2", "mean": 3.94, "tensor": [[4.03, -0.03, -0.21], [-0.05, 3.78, 0.26], [-0.08, 0.11, 4.0]]}, {"site": "O1", "mean": -1.77, "tensor": [[-1.74, -0.47, 0.57], [-0.43, -1.95, 0.16], [0.54, 0.24, -1.63]]}, {"site": "O2", "mean": -1.74, "tensor": [[-1.61, 0.59, -0.41], [0.56, -1.73, 0.42], [-0.37, 0.34, -1.88]]}, {"site": "O3", "mean": -1.82, "tensor": [[-2.04, -0.41, -0.55], [-0.48, -1.65, -0.22], [-0.63, -0.16, -1.76]]}, {"site": "O4", "mean": -2.06, "tensor": [[-1.74, 0.75, 1.0], [0.77, -1.91, -1.14], [1.04, -1.15, -2.53]]}, {"site": "O5", "mean": -1.81, "tensor": [[-2.07, -0.43, -0.54], [-0.49, -1.65, -0.17], [-0.63, -0.23, -1.71]]}, {"site": "O6", "mean": -1.77, "tensor": [[-1.65, -0.6, 0.43], [-0.55, -2.15, 0.26], [0.39, 0.32, -1.5]]}, {"site": "O7", "mean": -1.78, "tensor": [[-1.75, 0.67, -0.33], [0.67, -1.8, 0.29], [-0.25, 0.22, -1.8]]}], "infrared_active_frequencies_cm-1": [96, 130, 139, 157, 176, 191, 202, 211, 269, 285, 306, 342, 366, 386, 404, 422, 495, 512, 522, 523, 559, 565, 710, 930, 1031, 1068, 1070, 1086, 1093, 1109], "permittivity_that_each_adds": [1.43, 0.3, 0.08, 0.84, 0.12, 0.56, 0.13, 0.12, 0.67, 0.03, 0.44, 0.01, 0.0, 0.0, 0.01, 0.1, 0.01, 0.33, 0.17, 0.02, 0.09, 0.09, 0.01, 0.16, 0.05, 0.19, 0.18, 0.08, 0.04, 0.04], "other_optical_frequencies_cm-1": [], "highest_polar_longitudinal_frequency_cm-1": 1219}, "ground_state": {"method": "r²SCAN+U", "program": "dft", "energy_above_hull_meV_per_atom": 2, "magnetic_order": "antiferromagnetic"}, "notes_on_the_results": {"notes": ["Of the 6.29 that the ions add to the mean permittivity, 1.43 comes from the vibration at 96 cm⁻¹ (kinetic energy 67% Mn and 22% O), 0.84 from that at 157 cm⁻¹ (38% O, 34% Mn and 21% Co) and 0.67 from that at 269 cm⁻¹ (38% O, 36% Co, 15% Mn and 11% P). The polar vibrations' mean frequency, weighted by what each adds and taken over inverse squares, is 157 cm⁻¹.", "The lowest optical vibration's kinetic energy is 67% Mn and 22% O, and the highest one's 63% O and 37% P.", "For comparison, the crystal was relaxed again and calculated wholly in PBEsol, with a U of 3.32 eV on Co and 3.9 eV on Mn. Its volume there is 0.2% smaller. Its gap on the k-mesh is then 2.84 eV. That gives a mean electronic permittivity of 3.35 and a static one of 10.1, with the lowest vibration at 92 cm⁻¹. That relaxation, and any run in PBEsol with phonons or Berry phases, count in this record's times, but not in its values.", "The remaining notes are on the crystal's structure and ground state.", "The crystal's structure is within 0.1 Å of space group C2.", "The crystal's relaxation began in space group C2 with 11 atoms in the primitive cell, and didn't keep that symmetry."]}, "run_times": {"this_property": ["r²SCAN+U finite-difference Γ-point phonons with their ground state (22 atoms, 48 k-points, spin-polarised): 28 min on 16 vCPUs (Intel Xeon).", "r²SCAN+U single point with Berry-phase polarisation, 67 runs (22 atoms, 60 k-points, spin-polarised): 14 to 44 s each on 16 vCPUs, summing to 31 min.", "HSE06 single point (22 atoms, 12 k-points, spin-polarised): 5.2 min on 16 vCPUs (AMD EPYC).", "HSE06 DFPT permittivity and Born charges with their ground state (22 atoms, 12 k-points, further k-points of its own for the field's response, spin-polarised): 7.9 min on 16 vCPUs (AMD EPYC).", "PBEsol+U single point, 3 runs (22 atoms, spin-polarised): from 12 s (48 k-points) to 32 s (168 k-points) on 16 vCPUs (AMD EPYC), summing to 57 s.", "PBEsol+U single point, 2 runs (22 atoms, 24 k-points, spin-polarised, light settings): 16 to 17 s each on 4 vCPUs (AMD EPYC).", "PBEsol+U search for the lowest filling of the orbitals, 2 runs (22 atoms, 12 k-points, spin-polarised, light settings): 19 to 70 s each on 4 vCPUs (AMD EPYC).", "PBEsol+U relaxation (22 atoms, 48 k-points, spin-polarised, 8 steps): 27 s on 16 vCPUs (AMD EPYC).", "PBEsol+U single point with band energies, 2 runs (22 atoms, 168 k-points, spin-polarised): 31 s (bands at 29 k-points) and 52 s (bands at 156 k-points) on 16 vCPUs (AMD EPYC).", "PBEsol+U DFPT Γ-point phonons, permittivity and Born charges with their ground state (22 atoms, 60 k-points, spin-polarised): 91 min on 16 vCPUs (AMD EPYC).", "Together these used 44 vCPU-hours."]}}